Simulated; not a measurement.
{"formula": "TmAcWO6", "space_group": "P312", "property": "point defect", "of": {"defect": "Nb on W's site"}, "method": {"name": "HSE06 supercell at one k-point, with the atoms held where r²SCAN left them after a search in PBEsol, and corrected for its size", "program": "VASP 6.6.1, with our DFT code for the band gap and the permittivities, and pydefect 0.10.1 for the correction", "known_error": "Only two deep acceptors' levels were checked, which were 0.06 and 0.13 eV deeper than measured; it binds localised holes less deeply than our study in r²SCAN, by up to 2 eV in the widest gaps."}, "notes": ["Charges from +1 to −1 were calculated, in a supercell of 54 atoms whose images lie 9.5 Å apart. There, at one mean-value k-point, away from Γ, VASP relaxed nine defect structures with PBEsol, and then, with r²SCAN, the best at each charge that the defect held. A relaxation stops, often at its first step in the second functional, once it is predicted to gain under 4 meV more in the first or 8 meV in the second, and that gain is counted. One that runs out of steps may have up to 50 meV left. The size correction (after Kumagai and Oba) uses a static permittivity of 22 to 23 by axis.", "Where Nb has a partly filled d or f shell, its levels are less sure, since its structures and spins come from semilocal functionals, and a hybrid too can misplace such a shell.", "This Nb has no valence electron left to give once the defect's charge is −1, so at +1 the further holes are on the host's atoms. Only the nearest neighbours are listed, so longer bonds may be left out.", "In such a compound of W, HSE06's gap may be too wide as well as too narrow, and the levels' depths err with it.", "The remaining notes are on the crystal's structure and ground state.", "Tm is calculated as trivalent, with its 4f electrons held in the core, so their moment and levels are left out. Its PAW file is pslibrary's, regenerated with an added f projector that was set by agreement with VASP.", "Tm's empty 4f level may really lie below the conduction band, and narrow the gap.", "The gap in r²SCAN is usually too narrow, unless a real 4f level lies inside it.", "With spin–orbit coupling a gap in r²SCAN is usually too narrow, so it needn't be nearer the real one than the gap without.", "The ground state's values with spin–orbit coupling are our DFT code's without it, plus the changes that VASP finds in r²SCAN, since our DFT code can't add it with our PAW files that hold 4f electrons in the core."], "caution": "Some of these results are doubtful; see the notes after them.", "values": {"host_band_gap_eV": 4.68, "stable_charges": [1, -1], "transition_levels": [{"charges": "+1/-1", "above_valence_band_eV": 1.17, "below_conduction_band_eV": 3.51}]}, "structure": {"cell": {"a": 5.498, "c": 5.224}, "sites": [["Tm", "1a", 0, 0, 0], ["Ac", "1d", "1/3", "2/3", 0.5], ["W", "1e", "2/3", "1/3", 0], ["O", "6l", 0.3692, 0.0546, 0.7906]], "relaxed_in": "r²SCAN", "starting_structure": "a calculated one from the Alexandria database"}, "ground_state": {"method": "r²SCAN", "program": "our DFT code", "energy_above_hull_meV_per_atom": 65, "magnetic_order_without_4f_moments": "none"}, "notes_on_the_results": {"notes": ["VASP then ran HSE06 on four of the defect's structures and on the perfect cell, with the atoms held. Those are the states that were stable in r²SCAN or might become so, with any other spin that lay lowest in PBEsol but that neither of the two could hold, and the hybrid hasn't tested any other charge. The valence-band top is the perfect cell's highest level, moved by r²SCAN's step from its k-point to the true top, and the gap of 4.7 eV is HSE06's by our DFT code. These values leave out spin–orbit coupling, which narrows the ground state's gap by 0.13 eV. The 4f electrons of Tm are held in the core, so any band edge, level or trapping that they would bring is left out.", "As the Fermi level rises through the gap, the defect's charge goes from +1 to −1. (+1/−1) lies 1.17 eV above the valence-band top and 3.51 eV below the conduction-band bottom. It takes more than one electron at once (negative U), and there the charge 0 lies 0.36 eV higher.", "Counting from the valence-band top, the study from r²SCAN's energies, in the same gap, has (+1/0) at 1.00 eV; (0/−1) at 1.08 eV. That study's energy at a charge of 0 isn't plain r²SCAN's, whose self-interaction tends to spread a carrier. The trapped hole's energy is taken from its orbital, as calculated in the same structure without that carrier.", "At a charge of −1, it has 6 O at 2.01 Å, where W had 6 O at 1.93 Å. At a charge of +1, it has 6 O at 1.88 to 2.23 Å, where W had 6 O at 1.93 Å, and lies 0.3 Å off the site, and 2 O atoms have moved 0.8 Å off their sites, and two O have formed a bond of 1.51 Å.", "At a charge of +1, HSE06 leaves a force of 0.7 eV/Å, net of any in the perfect cell, on an atom, so that state might gain up to some tenths of an eV by relaxing. With self-interaction taken out, the study in r²SCAN traps a hole 1.08 eV from the valence-band top, at a charge of 0. Methods can differ by half an eV or more on such a carrier, even on one structure.", "The remaining notes are on the crystal's structure and ground state.", "The ground state's band edges weren't searched for again with spin–orbit coupling, so its gap with that may be too wide."]}, "run_times": {"this_property": ["Our DFT code, r²SCAN single point (9 atoms, 81 k-points): 8 s on 4 vCPUs (Intel Xeon).", "Our DFT code, HSE06 single point with band energies (9 atoms, 4×4×4 k-mesh, bands at 1 k-point): 1.9 min on 16 vCPUs (Intel Xeon).", "Our DFT code, r²SCAN single point with band energies (9 atoms, 150 k-points, bands at 4 k-points): 15 s on 4 vCPUs (Intel Xeon).", "Our DFT code, r²SCAN DFPT Γ-point phonons, permittivity and Born charges with their ground state (9 atoms, 81 k-points, 160-point k-mesh for the field's response in a reduced basis, 432-point k-mesh for the sum of the electric susceptibility): 3.6 min on 16 vCPUs (Intel Xeon).", "pydefect, finite-size charge corrections, 14 runs: 2 to 4 s each on 4 vCPUs (AMD EPYC), summing to 41 s.", "Its runs, timed or not, include those on the perfect crystal, and the semilocal search for the defect's structures."]}}